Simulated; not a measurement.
{"formula": "NaBrO3", "space_group": "P2_13", "property": "the electronic and static permittivities, Born charges and optical vibrations at Γ", "method": {"name": "the dielectric response, starting from the crystal as relaxed in HSEsol", "program": "our DFT code", "run_in": "HSEsol", "as_run": ["Our DFT code calculated the response to a field and the vibrations at Γ by perturbation theory in HSEsol, for the relaxed crystal. The force constants come from a coarser k-mesh than usual, and are corrected by the change that r²SCAN shows between the two."], "by_quantity": ["birefringence: HSEsol, of the electrons alone, at long wavelengths; in size", "refractive index: HSEsol, of the electrons alone, at long wavelengths"], "in_general": "Perturbation theory gives the electronic permittivity and, except in most magnets, the Born charges. Where it can't take the ground state's functional, another stands in. Harmonic vibrations give the ions' part. Against measurements, r²SCAN's electronic permittivity was typically 5% off (HSE06's 2%), at worst 31% high or 66% low, and the top frequency 3%. Across 120 crystals, r²SCAN's static permittivity was typically 4% off below 20, and 21% above. Our DFT code gives the electrons' response and force constants. A repeat uses VASP. Our own scripts take slopes where runs give only forces or Berry phases, impose symmetry and sum rules, find the modes, and apply Gonze and Lee's formulas."}, "notes": ["Our DFT code calculated the response to a field and the vibrations at Γ by perturbation theory in HSEsol, for the relaxed crystal. The force constants come from a coarser k-mesh than usual, and are corrected by the change that r²SCAN shows between the two."], "structure": {"cell": {"a": 6.631}, "sites": [["Na", "4a", 0.0789, 0.0789, 0.0789], ["Br", "4a", 0.4027, 0.4027, 0.4027], ["O", "12b", 0.0064, 0.2148, 0.4056]], "relaxed_in": "HSEsol", "starting_structure": "a measured one from the Crystallography Open Database"}, "values": {"electronic_permittivity": 2.58, "static_permittivity": 5.8, "refractive_index": 1.606, "birefringence": 0, "lowest_optical_vibration_at_Γ_in_cm⁻¹": 70, "highest_vibration_at_Γ_without_the_longitudinal_shift_in_cm⁻¹": 881, "highest_vibration_at_Γ_with_the_longitudinal_shift_in_cm⁻¹": 897}, "notes_on_the_results": {"notes": ["Electronic permittivity ε∞, with the ions held: 2.58. Well below the gap and above the vibrations, the mean gives a refractive index of 1.606.", "Born charges in e, as means over directions: Na +1.17, Br +2.59 (principal values +2.05, +2.85 and +2.85), O −1.25 (principal values −2.06, −0.87 and −0.82).", "Static permittivity, with the ions free and the cell held: 5.83. Of the 3.25 that the ions add to the mean, 0.76 comes from the vibration at 158 cm⁻¹ (kinetic energy 57% Na and 38% O), 0.62 from that at 137 cm⁻¹ (57% O and 39% Na) and 0.50 from that at 82 cm⁻¹ (48% Br, 33% O and 19% Na). The polar vibrations' mean frequency, weighted by what each adds and taken over inverse squares, is 139 cm⁻¹.", "Optical vibrations at Γ, without the longitudinal shift, run from 70 to 881 cm⁻¹, and number 57. The lowest one's kinetic energy is 46% Br, 39% O and 15% Na, and the highest one's 86% O and 14% Br. With the field that a long polar wave brings, the highest frequency in any direction is 897 cm⁻¹, and that vibration's kinetic energy is 80% O and 20% Br."]}, "run_times": {"this_calculation": ["Our DFT code, HSEsol DFPT Γ-point phonons with their ground state (20 atoms, 3×3×3 k-mesh): 10 min on 32 vCPUs (Intel Xeon).", "Our DFT code, r²SCAN DFPT Γ-point phonons with their ground state, 2 runs (20 atoms): 58 s (3×3×3 k-mesh) and 2.6 min (32 k-points) on 16 vCPUs.", "Our DFT code, HSEsol single point (20 atoms, 3×3×3 k-mesh): 32 s on 16 vCPUs (Intel Xeon).", "Our DFT code, HSEsol DFPT permittivity and Born charges with their ground state (20 atoms, 3×3×3 k-mesh): 68 s on 32 vCPUs (AMD EPYC).", "Together these used 7.0 vCPU-hours."]}}